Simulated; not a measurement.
{"formula": "Ba3Tb2P4S16", "space_group": "Pbcn", "property": "an insulator's band gap by Slater's half-occupation idea, a semilocal stand-in for GW", "method": {"name": "the DFT-1/2 method, starting from the crystal as relaxed in r²SCAN", "program": "VASP 6.6.1; Quantum ESPRESSO 7.5 for the free atoms' tabulated potentials", "run_in": "PBEsol-1/2", "in_general": "Ferreira, Marques and Teles's method (2008) adds to PBEsol the change in an atom's potential on losing half an electron, cut off to give the widest gap. It is self-consistent, without spin–orbit coupling. Against Tran and Blaha's measured gaps (2017), ours average 0.3 eV too wide for 32 semiconductors (at worst 1.0), and too narrow for five wide-gap oxides (0.5), seven wide-gap halides (1.0), and copper(I) oxide and halides (0.9). Quantum ESPRESSO's atomic code gives that change in the potential, and VASP the levels. Our own scripts trim the change, add it to the PAW data, choose the shells and radii, and find the band edges.", "caveats": ["Its base functional and its rule for d shells were kept here partly because the alternatives overshot measured gaps further, and this crystal may have been among those compared.", "Our PAW files hold the 4f electrons of Tb in the core, as those of a trivalent ion, so its 4f moments and levels are left out unless a method treats that shell by name."]}, "values": {"band_gap_in_PBEsol-1/2_in_eV": 2.97, "excess_of_the_least_direct_gap_over_the_band_gap_in_PBEsol-1/2_in_eV": 0}, "structure": {"cell": {"a": 19.291, "b": 10.359, "c": 12.725}, "sites": [["Ba", "4c", 0, 0.1171, 0.25], ["Ba", "8d", 0.2272, 0.2107, 0.6082], ["Tb", "8d", 0.0735, 0.372, 0.8875], ["P", "8d", 0.1028, 0.4956, 0.1399], ["P", "8d", 0.131, 0.0625, 0.9515], ["S", "8d", 0.017, 0.388, 0.0996], ["S", "8d", 0.0322, 0.1192, 0.9147], ["S", "8d", 0.0688, 0.3204, 0.6691], ["S", "8d", 0.1467, 0.0695, 0.1119], ["S", "8d", 0.1498, 0.1151, 0.3943], ["S", "8d", 0.152, 0.4342, 0.2691], ["S", "8d", 0.1677, 0.4945, 0.5147], ["S", "8d", 0.1918, 0.2076, 0.8865]], "relaxed_in": "r²SCAN", "starting_structure": "a measured one from the Crystallography Open Database"}, "notes_on_the_results": {"notes": ["Band gap in PBEsol-1/2, by VASP, on the structure that r²SCAN gave: 2.97 eV, direct, at a point near k = (0, 0, 0.17). Here k is in the reciprocal axes of the conventional cell.", "In plain PBEsol, the valence top's projection on the atoms' orbitals is 96% S p. Half an electron was taken from S 3p.", "The radius was scanned on a coarser k-mesh, where plain PBEsol gives a gap of 2.32 eV. With S 3p's potential cut off at 1.57, 1.83 and 2.14 Å, the gap is 2.93, 2.96 and 2.77 eV, so 1.73 Å was taken, at the peak of a curve through those.", "With the correction, the projection is 98% S p at the valence top, and 37% S p, 31% P s, 14% Tb d and 10% S d at the conduction bottom.", "Band gap in r²SCAN itself, by our DFT code in the ground state: 2.73 eV, indirect, from Γ to a point near k = (0.06, 0.19, 0.21)."]}, "run_times": {"this_calculation": ["VASP, PBEsol-1/2 ground state and band-edge search, with the coarser runs that choose the correction (100 atoms, 4 k-points): 4.4 h on 60 vCPUs (AMD EPYC)."]}}